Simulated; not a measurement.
{"formula": "SrAuIn6", "space_group": "P4/mmm", "property": "relaxed structure and formation energy", "method": {"name": "r²SCAN", "program": "dft", "known_error": "On alloys and other crystals with few anions or none in our tests, it missed measured formation enthalpies by 0.05 eV per atom and volumes by 1.5% on average. Its competing phases and elements may have used one too. Put on one zero, their energies agreed within 0.13 meV per atom in nine of ten, but about one magnetic run in fifty ended in another state."}, "notes": ["A learned potential took the relaxation's first steps, and DFT finished it. No distortion of lower symmetry was looked for, except any that an order of spins or orbitals brings, so the crystal may be unstable against one.", "The values with spin–orbit coupling rest on a further run, with no atom moved. All the others leave it out.", "The hull is built from a list of measured and predicted phases of these elements, in the same method. Most of those were relaxed by a learned potential and then loosely by DFT, which in a few left the potential's cell as it was.", "In our tests the cohesive energies of 22 transition metals missed by 0.4 eV per atom on average, and a compound carries its elements' errors in proportion.", "The states at the Fermi level are averaged over about 0.1 eV.", "A label such as In1 counts that element's sites, in the structure's order.", "The formation energy is relative to fcc Sr (ferromagnetic in r²SCAN, unlike the real metal; the moments lower that metal by about 8 meV per Sr atom), fcc Au and tetragonal In.", "Our list of phases has no other structure of this formula, so none was compared."], "values": {"formation_energy_eV_per_atom": -0.361, "energy_above_hull_meV_per_atom": 10, "cohesive_energy_eV_per_atom": 2.81, "band_gap_eV": 0.0, "states_at_fermi_level_per_eV_per_atom": 0.32, "unenhanced_sommerfeld_coefficient_mJ_per_K2_per_mol_of_atoms": 0.75, "density_g_per_cm3": 7.5, "volume_Å3_per_atom": 26.94, "magnetic_order": "none", "formation_energy_with_spin_orbit_eV_per_atom": -0.371, "band_gap_with_spin_orbit_eV": 0.0, "states_at_fermi_level_with_spin_orbit_per_eV_per_atom": 0.32, "dimensions_of_bonding": 3, "is_polar": false, "nearest_neighbours_Å": {"In–In": 2.76, "Au–In": 2.88, "Sr–In": 3.7}, "neighbours": {"Sr": "16 In (8 at 3.70 and 8 at 3.88 Å)", "Au": "8 In at 2.88 Å [cube]", "In1": "5 In (1 at 2.76 and 4 at 2.94 Å) and 4 Sr at 3.70 Å", "In2": "2 Au at 2.88 Å, 7 In (2 at 2.94, 1 at 3.08 and 4 at 3.44 Å) and 2 Sr at 3.88 Å"}, "lowest_mixture_of_other_formulas": [{"formula": "SrIn4", "space_group": "I4/mmm", "share_of_atoms": 0.625, "formation_energy_eV_per_atom": -0.407, "structure_is_from": "the Materials Project"}, {"formula": "AuIn2", "space_group": "Fm-3m", "share_of_atoms": 0.375, "formation_energy_eV_per_atom": -0.312, "structure_is_from": "the Materials Project"}], "energy_above_that_mixture_meV_per_atom": 10}, "structure": {"cell": {"a": 4.859, "c": 9.129}, "sites": [["Sr", "1a", 0, 0, 0], ["Au", "1b", 0, 0, 0.5], ["In", "2h", 0.5, 0.5, 0.151], ["In", "4i", 0, 0.5, 0.3314]], "relaxed_in": "r²SCAN", "before_relaxation": {"source": "a calculated one from the Alexandria database", "space_group": "P4/mmm", "cell": {"a": 4.929, "c": 9.217}, "sites": [["Sr", "1a", 0, 0, 0], ["Au", "1b", 0, 0, 0.5], ["In", "2h", 0.5, 0.5, 0.1502], ["In", "4i", 0, 0.5, 0.3314]]}}, "notes_on_the_results": {"notes": ["The relaxed crystal is itself among the listed phases, one from Alexandria.", "No moments survive from a start with parallel spins."]}, "run_times": {"relaxation_and_ground_state": ["The learned potential PET-MAD, first guess at the structure, which DFT may not use (8 atoms): 24 s on 4 vCPUs (AMD EPYC).", "r²SCAN single point, 4 runs (8 atoms): from 7 s (150 k-points, light settings) to 12 s (150 k-points, spin-polarised, light settings) on 4 vCPUs (AMD EPYC), summing to 41 s.", "r²SCAN relaxation (8 atoms, 192 k-points, 5 steps): 14 s on 4 vCPUs (AMD EPYC).", "r²SCAN relaxation (8 atoms, 392 k-points, 5 steps): 14 s on 16 vCPUs (AMD EPYC).", "r²SCAN single point with band energies (8 atoms, 192 k-points, bands at 123 k-points): 9 s on 16 vCPUs (AMD EPYC).", "r²SCAN single point with density of states (8 atoms, 108 k-points, 864-point k-mesh for the density of states): 19 s on 4 vCPUs (AMD EPYC).", "r²SCAN+SOC single point with density of states (8 atoms, 108 k-points, 864-point k-mesh for the density of states): 23 s on 16 vCPUs (AMD EPYC).", "Together these used 19 vCPU-minutes."]}}